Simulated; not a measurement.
{"material": "amorphous SiO₂/largely crystalline HfO₂ with an oxide layer of 75% Ta and 25% Pr", "family": "dipole layers between amorphous silica and largely crystalline hafnia", "design": {"dopant": "Pr", "codopant": "Ta", "share": 75}, "added_cations_1e14_per_cm2": {"Pr": 1.81, "Ta": 5.44}, "method": "Learned potentials made this structure. NEP89 quenched the two films, and PET-MAD relaxed them, and then, with every mass set to 25 u, melted the middle of the stack at 5000 K, held it at 3200 K for 4.5 ps, cooled it to 1400 K in 9 ps and then to 100 K, and relaxed it. r²SCAN in our DFT code at 500 eV (PAW, Γ point, dipole correction) then relaxed it for up to 12 steps, towards 0.12 eV/Å. Atoms tagged 0 stayed where the potentials put them, and those tagged 2 moved as one body. The undoped stacks' and crystalline oxides' values were calculated beforehand in our DFT code, with the same PAW files. A threshold shift is the vacuum step of a blank, which is the same stack with a layer of HfO₂, less this stack's. The learned potential is poor for open 4f shells, so it melted La in place of Pr, and only the DFT relaxation tells the two apart. There Pr is trivalent, with its 4f electrons held in the core, so their levels are left out of the gap.", "check_against_measurements": "This method missed its check: for six elements, differences between mean shifts were 0.32 V off, where 0.25 was allowed and predicting no change gives 0.44. That supports a large change's direction, and not its size. The other quantities are unchecked. No measured shift was compared for Pr.", "limits": "There is no silicon channel, gate metal or fixed charge, and the layer was put at the interface by hand. The potentials have no explicit long-range electrostatics. PET-MAD's energies favour large dipoles more than r²SCAN's do, so it probably exaggerates differences between layers. The slab's free faces can set its gap. The melt's height is fixed by an assumed volume for each oxide, which the added thickness mostly repeats.", "note": "This is one small glass. Its step scatters from glass to glass by 0.6 to 1.2 V, depending on the layer, so only the mean of many is a prediction. A state's shares are as our DFT code divides it among the atoms, and another division would give other shares.", "caution": "Some of these results are doubtful; see the notes after them.", "zero_of_the_shifts": "The blank only adds HfO₂ to HfO₂, which should shift nothing, yet its vacuum step lies 0.26 ± 0.05 V from that of the stack with no layer, for an unknown cause. So the zero of these shifts is unsure by about that much, and those from the blank were mostly more negative than the measured ones. This layer's mean shift is negative from the blank and positive from the stack with no layer, so the calculation doesn't show which way it moves a threshold.", "threshold_shift_of_all_cells_V": {"mean": -0.26, "standard_error": 0.074, "cells": 127, "mean_from_the_stack_with_no_layer": 0.009}, "r2SCAN": {"vacuum_step_hafnia_less_silica_eV": -1.408, "slab_gap_eV": 3.841, "highest_filled_state_shares": {"O": 0.96, "Si": 0.03, "Hf": 0.0, "Ta": 0.01, "Pr": 0.01}, "lowest_empty_state_shares": {"O": 0.36, "Si": 0.01, "Hf": 0.05, "Ta": 0.57, "Pr": 0.01}, "threshold_shift_V": 0.634, "largest_force_left_eV_per_angstrom": 0.061, "dopants": {"Pr": {"effective_coordination_number": 5.33, "oxygen_bond_angstrom": 2.425, "share_of_its_oxygens_on_Si": 0.25, "share_of_its_oxygens_on_Hf": 0.42}, "Ta": {"effective_coordination_number": 4.73, "oxygen_bond_angstrom": 1.933, "share_of_its_oxygens_on_Si": 0.14, "share_of_its_oxygens_on_Hf": 0.41}}, "Si_O_Si_bridges": 46, "oxygens_on_one_Si": 4, "O_O_bonds": 0}, "structure_from_the_learned_potentials": {"cell_angstrom": [10.5, 10.5, 30.0], "elements": "O O O O O O Si O O O O Si O Si O O O O O O Si Si O O O Si O O Si Si O O Si O O O Si Si O O O Si O Si O Si O O O O O Si Si Si O O Si Si O Si O Si O Si O O O Si O O O Si O O O Hf O O O Hf Hf Hf O O O Hf Hf O O O O O O O O O O O Hf O O Hf O Hf O Hf O O Hf Hf O O Hf O O Hf Hf Hf O O O O O Hf Hf Hf O O O O O O Hf O O O Hf Hf O O Hf Hf O O O O O O O O O Ta O Ta O Ta O Ta O O O Ta Pr O O O O O Pr Ta", "tags": "10001101011011010100010001101011110100110100101110011000110110110010001012112222121121221212222111111221211221212112211222212111121221121112221211111111111111111111111111", "positions_angstrom": [[2.198, 4.459, 19.373], [0.661, 9.747, 8.388], [6.392, 0.08, 6.123], [7.056, 6.276, 8.013], [8.762, 0.986, 11.929], [6.539, 4.567, 9.931], [3.548, 4.322, 8.635], [0.573, 8.642, 12.986], [1.014, 5.761, 5.765], [2.527, 8.301, 9.919], [4.127, 3.767, 20.661], [2.032, 4.522, 6.064], [3.607, 6.673, 11.899], [6.389, 9.364, 10.144], [0.21, 8.219, 6.27], [8.743, 2.284, 9.736], [8.786, 9.761, 7.113], [3.6, 5.318, 9.864], [6.623, 9.384, 8.537], [3.448, 2.837, 9.282], [7.683, 5.137, 8.944], [3.65, 8.106, 11.119], [4.848, 4.446, 7.665], [6.923, 8.059, 6.187], [3.56, 4.6, 5.412], [10.257, 6.245, 9.718], [4.916, 4.262, 11.928], [0.083, 6.417, 8.176], [1.795, 9.74, 9.592], [8.781, 2.547, 8.137], [7.782, 9.017, 10.968], [2.3, 4.297, 12.056], [1.707, 9.785, 12.522], [3.183, 9.142, 12.291], [0.452, 0.403, 6.009], [10.21, 3.269, 11.846], [10.4, 6.648, 6.566], [6.131, 1.59, 6.69], [0.702, 5.029, 10.194], [8.813, 7.48, 13.064], [1.228, 3.154, 5.615], [0.723, 4.544, 11.745], [7.602, 1.926, 7.249], [0.953, 1.858, 6.576], [10.401, 7.557, 10.684], [5.069, 4.354, 6.058], [8.724, 5.814, 9.976], [5.121, 8.409, 10.508], [2.451, 9.32, 18.686], [2.431, 1.623, 7.185], [10.278, 2.245, 7.63], [8.842, 2.49, 11.354], [7.572, 10.358, 11.97], [3.51, 1.493, 8.378], [5.62, 2.829, 5.738], [5.017, 1.381, 7.844], [7.706, 6.372, 13.613], [6.485, 4.477, 11.558], [8.871, 6.285, 6.08], [3.599, 5.1, 11.477], [1.219, 10.297, 11.032], [7.275, 6.494, 6.421], [6.858, 5.857, 12.348], [10.268, 7.39, 12.3], [2.263, 4.556, 7.676], [8.531, 4.134, 8.005], [6.261, 0.293, 10.999], [10.399, 9.663, 6.942], [6.222, 5.468, 5.666], [3.064, 0.186, 9.187], [4.664, 7.846, 16.596], [7.186, 9.444, 7.002], [5.649, 9.408, 18.881], [4.055, 10.097, 24.576], [7.486, 3.802, 20.752], [9.337, 8.127, 20.458], [9.291, 2.451, 22.574], [7.551, 7.657, 24.53], [7.557, 10.1, 24.578], [5.802, 3.698, 24.158], [5.828, 2.658, 20.403], [7.554, 1.04, 23.053], [9.904, 1.763, 18.715], [7.571, 1.244, 20.536], [4.053, 2.404, 24.525], [0.695, 0.127, 19.218], [4.057, 6.285, 23.052], [9.304, 10.421, 22.764], [7.383, 6.526, 20.907], [4.052, 4.848, 24.584], [0.63, 0.212, 17.179], [2.297, 2.444, 22.573], [0.557, 4.844, 24.588], [9.299, 7.698, 22.573], [5.806, 10.422, 22.761], [9.157, 4.171, 18.993], [0.581, 5.048, 17.268], [0.693, 9.092, 20.617], [2.218, 2.821, 20.548], [9.017, 3.422, 16.291], [7.975, 0.859, 17.073], [5.807, 8.95, 24.15], [5.8, 2.448, 22.57], [4.072, 5.188, 19.19], [7.552, 4.849, 24.588], [9.258, 2.694, 20.445], [5.552, 1.436, 18.7], [0.547, 2.402, 24.529], [9.301, 3.699, 24.163], [5.77, 7.963, 20.437], [5.806, 5.169, 22.768], [4.175, 1.261, 20.957], [7.554, 6.288, 23.058], [9.26, 6.708, 19.089], [9.764, 7.115, 15.752], [2.308, 8.947, 24.151], [0.558, 6.282, 23.056], [7.426, 10.412, 18.891], [3.658, 4.314, 17.342], [2.313, 7.694, 22.566], [7.547, 2.406, 24.531], [4.061, 7.655, 24.524], [9.306, 5.172, 22.776], [2.363, 7.931, 20.421], [4.054, 1.036, 23.051], [0.331, 5.269, 19.275], [0.693, 6.596, 20.852], [7.489, 9.037, 20.55], [0.392, 3.832, 20.799], [0.563, 7.653, 24.523], [5.815, 6.7, 18.721], [2.306, 5.166, 22.766], [9.305, 8.951, 24.156], [4.016, 9.103, 20.758], [2.649, 6.84, 18.618], [0.555, 10.094, 24.581], [7.535, 5.326, 19.262], [4.012, 0.098, 19.318], [5.858, 4.082, 18.8], [2.302, 10.418, 22.762], [0.553, 1.034, 23.055], [2.303, 3.698, 24.158], [7.565, 5.7, 17.1], [5.807, 7.697, 22.566], [9.334, 9.679, 19.054], [3.536, 3.462, 14.98], [7.547, 3.311, 11.935], [2.385, 1.432, 19.101], [8.431, 5.138, 14.32], [6.871, 7.165, 14.82], [7.414, 9.965, 13.505], [6.535, 7.238, 16.745], [2.526, 6.279, 15.859], [1.835, 0.589, 15.678], [1.84, 0.348, 13.742], [9.731, 5.278, 15.773], [0.248, 5.87, 12.574], [9.63, 1.743, 16.733], [4.07, 6.534, 20.838], [0.689, 4.661, 14.757], [0.515, 1.309, 20.948], [2.183, 4.228, 15.921], [8.901, 9.265, 15.032], [10.05, 0.818, 15.122], [3.54, 0.931, 16.349], [2.069, 9.119, 15.855], [7.527, 8.69, 17.121], [1.284, 2.482, 16.253], [5.087, 2.7, 16.659], [2.837, 7.748, 16.869]]}, "structure_after_r2SCAN": {"cell_angstrom": [10.5, 10.5, 30.0], "elements": "O O O O O O Si O O O O Si O Si O O O O O O Si Si O O O Si O O Si Si O O Si O O O Si Si O O O Si O Si O Si O O O O O Si Si Si O O Si Si O Si O Si O Si O O O Si O O O Si O O O Hf O O O Hf Hf Hf O O O Hf Hf O O O O O O O O O O O Hf O O Hf O Hf O Hf O O Hf Hf O O Hf O O Hf Hf Hf O O O O O Hf Hf Hf O O O O O O Hf O O O Hf Hf O O Hf Hf O O O O O O O O O Ta O Ta O Ta O Ta O O O Ta Pr O O O O O Pr Ta", "tags": "10001101011011010100010001101011110100110100101110011000110110110010001012112222121121221212222111111221211221212112211222212111121221121112221211111111111111111111111111", "positions_angstrom": [[2.308, 3.807, 19.002], [0.661, 9.747, 8.388], [6.392, 0.08, 6.123], [7.056, 6.276, 8.013], [8.744, 0.89, 11.903], [6.535, 4.486, 9.866], [3.548, 4.322, 8.635], [0.652, 8.534, 12.97], [1.014, 5.761, 5.765], [2.567, 8.252, 9.838], [4.236, 3.174, 20.335], [2.032, 4.522, 6.064], [3.588, 6.603, 11.89], [6.402, 9.282, 10.141], [0.21, 8.219, 6.27], [8.736, 2.231, 9.719], [8.786, 9.761, 7.113], [3.609, 5.321, 9.856], [6.623, 9.384, 8.537], [3.448, 2.837, 9.282], [7.683, 5.137, 8.944], [3.678, 8.007, 11.046], [4.848, 4.446, 7.665], [6.923, 8.059, 6.187], [3.56, 4.6, 5.412], [10.269, 6.173, 9.706], [4.91, 4.187, 11.892], [0.083, 6.417, 8.176], [1.821, 9.698, 9.556], [8.781, 2.547, 8.137], [7.807, 8.932, 10.938], [2.315, 4.181, 11.988], [1.763, 9.673, 12.45], [3.242, 9.065, 12.198], [0.452, 0.403, 6.009], [10.179, 3.185, 11.827], [10.4, 6.648, 6.566], [6.131, 1.59, 6.69], [0.669, 4.92, 10.169], [8.88, 7.346, 12.988], [1.228, 3.154, 5.615], [0.728, 4.429, 11.725], [7.602, 1.926, 7.249], [0.953, 1.858, 6.576], [10.479, 7.47, 10.67], [5.069, 4.354, 6.058], [8.722, 5.798, 9.982], [5.16, 8.27, 10.448], [2.546, 8.727, 18.316], [2.431, 1.623, 7.185], [10.278, 2.245, 7.63], [8.821, 2.393, 11.337], [7.58, 10.239, 11.981], [3.51, 1.493, 8.378], [5.62, 2.829, 5.738], [5.017, 1.381, 7.844], [7.802, 6.177, 13.451], [6.469, 4.37, 11.481], [8.871, 6.285, 6.08], [3.594, 5.035, 11.458], [1.224, 10.205, 11.001], [7.275, 6.494, 6.421], [6.886, 5.766, 12.206], [10.36, 7.286, 12.276], [2.263, 4.556, 7.676], [8.531, 4.134, 8.005], [6.236, 0.166, 11.05], [10.399, 9.663, 6.942], [6.222, 5.468, 5.666], [3.064, 0.186, 9.187], [4.746, 7.328, 16.375], [7.186, 9.444, 7.002], [5.765, 8.838, 18.59], [4.177, 9.482, 24.261], [7.597, 3.228, 20.444], [9.451, 7.55, 20.162], [9.414, 1.836, 22.259], [7.674, 7.042, 24.215], [7.679, 9.485, 24.264], [5.925, 3.084, 23.843], [5.947, 2.076, 20.09], [7.676, 0.425, 22.738], [10.041, 1.209, 18.436], [7.692, 0.669, 20.259], [4.175, 1.79, 24.21], [0.784, -0.462, 18.908], [4.18, 5.67, 22.737], [9.427, 9.806, 22.45], [7.503, 5.938, 20.603], [4.174, 4.233, 24.269], [0.654, -0.374, 16.847], [2.42, 1.83, 22.258], [0.68, 4.229, 24.273], [9.422, 7.084, 22.258], [5.929, 9.807, 22.446], [9.287, 3.6, 18.705], [0.654, 4.597, 16.989], [0.821, 8.502, 20.299], [2.328, 2.217, 20.237], [9.034, 3.002, 16.002], [8.146, 0.328, 16.795], [5.929, 8.335, 23.836], [5.922, 1.833, 22.255], [4.166, 4.606, 18.88], [7.675, 4.234, 24.273], [9.378, 2.118, 20.154], [5.706, 0.872, 18.376], [0.67, 1.787, 24.214], [9.424, 3.084, 23.848], [5.874, 7.404, 20.152], [5.928, 4.554, 22.453], [4.31, 0.659, 20.616], [7.676, 5.673, 22.743], [9.386, 6.135, 18.805], [9.878, 6.72, 15.561], [2.43, 8.332, 23.836], [0.68, 5.667, 22.741], [7.54, 9.852, 18.593], [3.805, 3.874, 16.99], [2.436, 7.079, 22.251], [7.669, 1.791, 24.216], [4.184, 7.04, 24.209], [9.428, 4.557, 22.461], [2.483, 7.343, 20.11], [4.176, 0.421, 22.736], [0.467, 4.689, 19.004], [0.822, 6.0, 20.562], [7.601, 8.457, 20.248], [0.523, 3.245, 20.52], [0.685, 7.038, 24.208], [5.94, 6.141, 18.452], [2.428, 4.552, 22.451], [9.427, 8.336, 23.841], [4.104, 8.532, 20.405], [2.754, 6.254, 18.328], [0.678, 9.479, 24.266], [7.659, 4.747, 18.966], [4.128, -0.456, 18.938], [5.978, 3.517, 18.474], [2.425, 9.804, 22.447], [0.676, 0.419, 22.74], [2.426, 3.083, 23.843], [7.718, 5.258, 16.803], [5.929, 7.082, 22.251], [9.447, 9.112, 18.782], [3.501, 2.87, 14.702], [7.49, 3.183, 11.884], [2.471, 0.831, 18.804], [8.512, 4.878, 14.052], [6.953, 6.884, 14.673], [7.441, 9.821, 13.507], [6.629, 6.795, 16.578], [2.593, 5.798, 15.561], [1.998, 0.171, 15.564], [1.977, 0.232, 13.651], [9.766, 4.893, 15.558], [0.346, 5.778, 12.568], [9.746, 1.366, 16.452], [4.186, 5.944, 20.537], [0.71, 4.165, 14.518], [0.627, 0.707, 20.645], [2.235, 3.774, 15.642], [8.946, 8.964, 14.995], [10.108, 0.485, 14.847], [3.689, 0.433, 16.329], [2.309, 8.705, 15.541], [7.663, 8.224, 16.975], [1.356, 2.028, 16.181], [5.202, 2.203, 16.342], [2.917, 7.272, 16.593]]}, "notes_on_the_results": {"known_limit": "Where our DFT code holds a lanthanide's 4f shell in the core, it uses pslibrary's PAW files with an added f projector. That projector was set by agreement with VASP, so a repeat in VASP isn't wholly independent. "}, "run_times": ["melt and quench of 2 cells with the learned potential PET-MAD, 64 runs (170 atoms): 3,091 to 5,997 s each on 4 vCPUs (AMD EPYC, Intel Xeon).", "r²SCAN relaxation in our DFT code, 128 runs (170 atoms): 136 to 836 s each on 16 vCPUs (AMD EPYC, Intel Xeon).", "HSE06 single point in our DFT code, 4 runs (170 atoms): 491 to 578 s each on 16 vCPUs (AMD EPYC)."]}